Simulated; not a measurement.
{"formula": "GeS2", "space_group": "P4_2/nmc", "property": "refractive index and optical absorption", "method": {"name": "r²SCAN+rVV10 by independent particles, moved to HSE06's gap, without excitons, local fields, phonons or spin–orbit coupling", "program": "dft", "known_error": "In our tests on 54 crystals with direct gaps over 1.2 eV, it missed the refractive index measured below the gap by 3% on average, while Abbe numbers were about a quarter too high, and absorption near the edge was often only half the measured."}, "notes": ["Local fields would lower the index and the absorption most for light polarised perpendicular to its layers. In our tests on four layered semiconductors, that index less the one within the layers was 0.2 to 0.6 too high, so a large birefringence may be half the real one, and a small one many times too small or of the wrong sign.", "The onsets share the error of HSE06's gap. In our tests on 150 semiconductors to which it gave 1 to 4 eV, HSE06 missed the measured gap by 0.3 eV on average, and was up to about 1 eV too narrow in ionic ones.", "The remaining notes are on the crystal's structure and ground state.", "A real form can lie above another if it is made at high pressure or temperature. DFT can also misrank two forms, as r²SCAN puts rutile above anatase, and hcp Co above bcc.", "The gap in r²SCAN+rVV10 is typically 20 to 30% too narrow, by our tests."], "caution": "The crystal's structure or ground state is in some doubt; see the notes after the results.", "structure": {"origin_choice": 2, "cell": {"a": 3.476, "c": 11.007}, "sites": [["Ge", "2a", 0.75, 0.25, 0.75], ["S", "4d", 0.25, 0.25, 0.1221]], "relaxed_in": "r²SCAN+rVV10", "starting_structure": "a calculated one from the Materials Project"}, "values": {"refractive_index_at_long_wavelengths": 2.41, "electronic_permittivity": 5.83, "refractive_index_at_589_nm": 2.54, "refractive_index_at_589_nm_by_polarisation": {"across c": 2.54, "along c": 2.55}, "birefringence_at_long_wavelengths": 0.032, "birefringence_at_589_nm": 0.014, "abbe_number": null, "onset_of_direct_absorption_at_1_per_μm_eV": 2.59, "onset_above_band_gap_eV": 0.33, "onset_of_direct_absorption_at_10_per_μm_eV": 4.32, "direct_absorption_at_589_nm_per_μm": 0, "efficiency_of_an_ideal_solar_cell_0.5_μm_thick_by_direct_absorption_percent": 9.6}, "measured": ["Measured on GeS2 (amorphous): refractive index 2.2 (at 589 nm).", "Measured on GeS2 (amorphous): refractive index 2.1635 (at 532 nm)."], "ground_state": {"method": "r²SCAN+rVV10", "program": "dft", "energy_above_hull_meV_per_atom": 26, "magnetic_order": "none"}, "notes_on_the_results": {"notes": ["Every transition is moved up by 0.72 eV, which makes the least direct gap 2.45 eV, as in HSE06. The band gap in HSE06 is 2.26 eV, and without phonons nothing is absorbed between the two.", "The transition across r²SCAN+rVV10's least direct gap, at Γ, is allowed: its Kane energy 2|p|²/m is 1.5 eV, as a mean over polarisations (2.2 across c and 0.00 along c). That is summed over the 2 transitions within about 0.03 eV of the lowest.", "Some polarisation reaches 1 per μm at 2.51 eV, and at 3.01 eV all of them do, a spread of 0.50 eV. By axis, it is first reached at 2.51 eV across c and 3.01 eV along c.", "Up to 9 eV, the mean ε₂, smoothed, has peaks of 13 at 6.3 eV and 8.8 at 8.5 eV.", "The mean index rises by 0.1343 from 656 to 486 nm, for an Abbe number of 11.5, which doesn't count, since the crystal absorbs at or near those wavelengths.", "Sunlight (AM1.5G) offers 9.5 mA/cm² above the band gap of 2.26 eV, of which a film 500 nm thick on a mirror, with no reflection at its front, absorbs 5.4. With only the radiative loss of a perfect absorber with that gap, a film's efficiency would be 9.6%.", "The remaining notes are on the crystal's structure and ground state.", "The crystal lies 26 meV per atom above another structure of this formula, a measured one (COD 1528803) in space group I-42d, whose strongest bonds, judged by their lengths, form a three-dimensional network."]}, "run_times": {"this_property": ["HSE06 single point with band energies (6 atoms, 98 k-points, bands at 4 k-points): 24 s on 16 vCPUs (Intel Xeon).", "r²SCAN+rVV10 single point with independent-particle optics, 2 runs (6 atoms, 128 k-points): 9 s (1 k-point for the optics, 11 empty bands) and 80 s (26 empty bands) on 4 vCPUs (Intel Xeon).", "Together these used 12 vCPU-minutes."]}}